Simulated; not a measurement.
{"formula": "NbV4W3", "space_group": "Pmmm", "property": "electric field gradients and quadrupole couplings", "method": {"name": "r²SCAN", "program": "dft", "known_error": "In our tests on 74 crystals, 83 quadrupole couplings of various elements lay typically 10% from the measured ones, and within 25% four times in five, though small ones can be far off."}, "notes": ["The gradients are for atoms at rest. Vzz is the tensor's principal value of largest size. A coupling is the size of eQVzz/h, for the isotope's tabulated quadrupole moment Q (Stone, IAEA, INDC(NDS)-0833, 2021). A site's number counts its element's sites in the structure's order.", "Spin–orbit coupling is left out, which can move the gradients at and beside W. In our tests it moved some heavy elements' by next to nothing, and Bi's in Bi₂Se₃ by over half.", "We haven't compared a gradient at W1 with measurement, so the known error doesn't cover it."], "caution": "Some of these results are doubtful; see the notes after them.", "structure": {"cell": {"a": 3.081, "b": 4.36, "c": 8.763}, "sites": [["Nb", "1a", 0, 0, 0], ["V", "1f", 0.5, 0.5, 0], ["V", "1h", 0.5, 0.5, 0.5], ["V", "2s", 0.5, 0, 0.2574], ["W", "1c", 0, 0, 0.5], ["W", "2r", 0, 0.5, 0.2518]], "relaxed_in": "r²SCAN", "starting_structure": "a calculated one from the Alexandria database"}, "values": {"sites": {"Nb": {"Vzz_1e21_V_per_m2": 3.61, "asymmetry": 0.69, "Vzz_axis": "along a", "isotope": "93Nb", "quadrupole_coupling_size_MHz": 27.9, "highest_NQR_line_MHz": 4.47}, "V1": {"Vzz_1e21_V_per_m2": 2.65, "asymmetry": 0.61, "isotope": "51V", "quadrupole_coupling_size_MHz": 3.34, "highest_NQR_line_MHz": 0.687}, "V2": {"Vzz_1e21_V_per_m2": 0.42, "asymmetry": 0.26, "isotope": "51V", "quadrupole_coupling_size_MHz": 0.526, "highest_NQR_line_MHz": 0.112}, "V3": {"Vzz_1e21_V_per_m2": 1.11, "asymmetry": 0.77, "isotope": "51V", "quadrupole_coupling_size_MHz": 1.4, "highest_NQR_line_MHz": 0.281}, "W1": {"Vzz_1e21_V_per_m2": -3.62, "asymmetry": 0.58}, "W2": {"Vzz_1e21_V_per_m2": null}}}, "ground_state": {"method": "r²SCAN", "program": "dft", "energy_above_hull_meV_per_atom": 51, "magnetic_order": "none"}, "notes_on_the_results": {"notes": ["In 10²¹ V/m², Vzz comes out as −0.98 (asymmetry 0.99) at W2. That isn't given as a value, since it changes much with the k-points.", "By Löwdin's projections, Nb's d orbitals hold 4.52 electrons, and dxy + dx²−y² − (dxz + dyz)/2 − dz² is −0.02, with z along the axis of Vzz. These counts move charge from anions to cations, so they compare only between sites with like neighbours, and to about 0.03 electron. A positive imbalance makes Vzz more positive, but uneven p orbitals, which aren't counted, often outweigh it.", "At V1, V2, V3 and W1, a coarser mesh of k-points may change the gradient by up to a quarter, or by 0.04 × 10²¹ V/m² where it is small.", "Where the asymmetry is near 1, Vzz's sign and axis say little."]}, "run_times": {"this_property": ["r²SCAN single point with electric field gradients, 2 runs (8 atoms): 18 s (1,584 k-points) and 28 s (3,328 k-points) on 16 vCPUs (AMD EPYC).", "r²SCAN single point (8 atoms, 704 k-points): 33 s on 4 vCPUs (AMD EPYC).", "Together these used 14 vCPU-minutes."]}}